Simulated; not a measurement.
{"formula": "FePt2Zn", "space_group": "P4/mmm", "property": "band gap", "method": {"name": "HSE06, without phonons or spin–orbit coupling", "program": "dft", "known_error": "In our tests HSE06 closed several narrow gaps, of up to 0.3 eV, and an optical one of 0.75 eV. A zero can also be false where the real crystal has a lower symmetry."}, "notes": ["The remaining notes are on the crystal's structure and ground state.", "r²SCAN puts the magnetic metals Cr, Fe and Co too low in energy beside many of their compounds, so one that has been made can seem unstable, most of all where that element is among its competing phases.", "r²SCAN can give a metal moments that are too large, or that the real one lacks, and can choose the wrong order."], "values": {"band_gap_eV": 0.0}, "structure": {"cell": {"a": 2.798, "c": 7.17}, "sites": [["Fe", "1a", 0, 0, 0], ["Pt", "2h", 0.5, 0.5, 0.2495], ["Zn", "1b", 0, 0, 0.5]], "relaxed_in": "r²SCAN", "starting_structure": "a calculated one from the Alexandria database"}, "ground_state": {"method": "r²SCAN", "program": "dft", "energy_above_hull_meV_per_atom": 2, "band_gap_eV": 0.0, "band_gap_with_spin_orbit_eV": 0.0, "magnetic_order": "ferromagnetic"}, "notes_on_the_results": {"notes": ["Neither spin has a gap at the Fermi level in HSE06."]}, "run_times": {"this_property": ["HSE06 single point with band energies (4 atoms, 288 k-points, bands at 9 k-points, spin-polarised): 24 s on 16 vCPUs (Intel Xeon).", "HSE06 single point (4 atoms, 288 k-points, spin-polarised): 16 s on 16 vCPUs (AMD EPYC).", "Together these used 11 vCPU-minutes."]}}